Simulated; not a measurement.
{"formula": "Eu5(BO3)3F", "space_group": "Pnma", "property": "Mössbauer parameters", "of": {"nucleus": "151Eu"}, "method": {"name": "r²SCAN", "program": "dft", "known_error": "In our tests its isomer shifts missed 26 measured ones by 1.3 mm/s on average, of a range of 14."}, "notes": ["The parameters are for atoms at rest. Velocities are for the γ ray of 21.54 keV. The coupling is eQVzz, for the ground level's tabulated quadrupole moment Q of +903 mb (Stone, IAEA, INDC(NDS)-0833, 2021). A site's number counts its element's sites in the structure's order.", "The isomer shift is against EuF₃, from the density at the nucleus by a straight line that is fitted to the measured shifts of 26 sites. It spreads the shifts of Eu(II) about half as widely again as they are measured. For Eu(III) it has held only in oxides and a fluoride. Beside Cl and Br, r²SCAN left that ion partly divalent, and its shift 4 mm/s too low. We haven't compared this nucleus's calculated couplings with measured ones.", "Spin–orbit coupling is left out, which can move the gradients at and beside Eu. In our tests it moved some heavy elements' by next to nothing, and Bi's in Bi₂Se₃ by over half.", "The gradients are those of the magnetic state, whose order, uneven filling of the orbitals or slight distortion can give a site a gradient or an asymmetry that the structure's symmetry forbids.", "Where the asymmetry is near 1, the signs and Vzz's axis say little.", "The line was fitted to shifts from −13.6 to +0.8 mm/s, so one outside that range may be further off.", "The remaining notes are on the crystal's structure and ground state.", "r²SCAN can make the volume of a compound of divalent Eu 5% too small.", "r²SCAN puts europium's filled 4f states too high, so the real gap may be much wider than r²SCAN's.", "r²SCAN can choose the wrong magnetic order, or give one to a crystal that really has none."], "caution": "The crystal's structure or ground state is in some doubt; see the notes after the results.", "values": {"sites": {"Eu1": {"isomer_shift_mm_per_s": -13.7, "quadrupole_coupling_mm_per_s": -17.49, "Vzz_1e21_V_per_m2": -13.9, "asymmetry": 0.5, "Vzz_axis": "at 33° to its shortest bond (to F)"}, "Eu2": {"isomer_shift_mm_per_s": -13.3, "quadrupole_coupling_mm_per_s": -17.05, "Vzz_1e21_V_per_m2": -13.6, "asymmetry": 0.75, "Vzz_axis": "at 36° to its shortest bond (to O)"}, "Eu3": {"isomer_shift_mm_per_s": -13.1, "quadrupole_coupling_mm_per_s": -18.97, "Vzz_1e21_V_per_m2": -15.1, "asymmetry": 0.87, "Vzz_axis": "towards a neighbouring O"}}, "mean_isomer_shift_mm_per_s": -13.3}, "structure": {"cell": {"a": 7.169, "b": 14.008, "c": 9.789}, "sites": [["Eu", "4c", 0.2153, 0.25, 0.0203], ["Eu", "8d", 0.028, 0.6125, 0.2537], ["Eu", "8d", 0.2526, 0.12, 0.3734], ["B", "4c", 0.2198, 0.25, 0.6113], ["B", "8d", 0.1996, 0.0387, 0.0605], ["O", "4c", 0.0566, 0.25, 0.5381], ["O", "4c", 0.2176, 0.25, 0.7532], ["O", "4c", 0.3881, 0.25, 0.5445], ["O", "8d", 0.094, 0.0919, 0.1509], ["O", "8d", 0.22, 0.0456, 0.6034], ["O", "8d", 0.2208, 0.0677, 0.9261], ["F", "4c", 0.3783, 0.25, 0.2358]], "relaxed_in": "r²SCAN", "starting_structure": "a calculated one from the Materials Project"}, "ground_state": {"method": "r²SCAN", "program": "dft", "energy_above_hull_meV_per_atom": 16, "magnetic_order": "ferromagnetic"}, "notes_on_the_results": {"notes": ["No hyperfine field is given, since in our tests at Eu and Gd its contact part was 3 to 8 times the whole measured field.", "The remaining notes are on the crystal's structure and ground state.", "Going by its formulas, the lowest mixture of competing phases holds more trivalent Eu than the crystal does. r²SCAN binds that ion too weakly, and so puts the crystal too low against that mixture."]}, "run_times": {"this_property": ["r²SCAN single point with electric field gradients (72 atoms, 54 k-points, spin-polarised): 6.1 min on 16 vCPUs (Intel Xeon)."]}}